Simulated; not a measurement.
{"formula": "BaMg2RhZn", "space_group": "P4/mmm", "property": "electric field gradients and quadrupole couplings", "method": {"name": "r²SCAN", "program": "dft", "known_error": "In our tests on 74 crystals, 83 quadrupole couplings of various elements lay typically 10% from the measured ones, and within 25% four times in five, though small ones can be far off."}, "notes": ["The gradients are for atoms at rest. Vzz is the tensor's principal value of largest size. A coupling is the size of eQVzz/h, for the isotope's tabulated quadrupole moment Q (Stone, IAEA, INDC(NDS)-0833, 2021)."], "caution": "Some of these results are doubtful; see the notes after them.", "structure": {"cell": {"a": 5.03, "c": 5.012}, "sites": [["Ba", "1a", 0, 0, 0], ["Mg", "2e", 0, 0.5, 0.5], ["Rh", "1d", 0.5, 0.5, 0.5], ["Zn", "1c", 0.5, 0.5, 0]], "relaxed_in": "r²SCAN", "starting_structure": "a calculated one from the Alexandria database"}, "values": {"sites": {"Ba": {"Vzz_1e21_V_per_m2": 0.55, "asymmetry": 0.0, "isotope": "137Ba", "quadrupole_coupling_size_MHz": 3.12, "highest_NQR_line_MHz": 1.56}, "Mg": {"Vzz_1e21_V_per_m2": -3.44, "asymmetry": 0.14, "isotope": "25Mg", "quadrupole_coupling_size_MHz": 16.6, "highest_NQR_line_MHz": 4.95}, "Rh": {"Vzz_1e21_V_per_m2": -5.11, "asymmetry": 0.0}, "Zn": {"Vzz_1e21_V_per_m2": -11.4, "asymmetry": 0.0, "Vzz_axis": "along c (towards a neighbouring Rh)", "isotope": "67Zn", "quadrupole_coupling_size_MHz": 33.6, "highest_NQR_line_MHz": 10.1}}}, "ground_state": {"method": "r²SCAN", "program": "dft", "energy_above_hull_meV_per_atom": 48, "magnetic_order": "none"}, "notes_on_the_results": {"notes": ["At Ba, Mg and Rh, a coarser mesh of k-points may change the gradient by up to a quarter, or by 0.04 × 10²¹ V/m² where it is small."]}, "run_times": {"this_property": ["r²SCAN single point with electric field gradients, 2 runs (5 atoms): 20 s (1,458 k-points) and 37 s (3,136 k-points) on 4 vCPUs (AMD EPYC)."]}}